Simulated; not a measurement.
{"formula": "YbTe", "space_group": "Fm-3m", "property": "the elastic constants, and the bulk, shear and Young's moduli", "method": {"name": "small strains, starting from the crystal as relaxed in revTPSS", "program": "VASP 6.6.1", "run_in": "revTPSS", "as_run": ["VASP strained the relaxed crystal, in revTPSS."], "in_general": "The cell is strained slightly along each independent direction, its atoms are relaxed, and the elastic constants are read from the stresses, in the ground state's own method and magnetic order. The moduli are Hill's means for a dense polycrystal at 0 K. They say how a perfect crystal gives at first, and nothing of when it yields or breaks. Our DFT code, VASP or ABINIT gives the forces and stresses, and our own scripts fit the constants to them. Outside our DFT code they also relax the atoms, and they correct VASP's stress for its cutoff."}, "notes": ["VASP strained the relaxed crystal, in revTPSS."], "values": {"bulk_modulus_in_GPa": 44, "shear_modulus_in_GPa": 31, "Young's_modulus_in_GPa": 75}, "structure": {"cell": {"a": 6.187}, "sites": [["Yb", "4a", 0, 0, 0], ["Te", "4b", 0.5, 0.5, 0.5]], "relaxed_in": "revTPSS", "starting_structure": "a measured one from the Crystallography Open Database"}, "notes_on_the_results": {"notes": ["Elastic constants in GPa (atoms relaxed under strains of about 2%): C₁₁ = 123, C₁₂ = 4.7, C₄₄ = 19.6.", "A polycrystal, by Hill's mean: bulk modulus 44.0 GPa, shear modulus 31.0 GPa, Young's modulus 75.4 GPa, Poisson's ratio 0.21."]}, "run_times": {"this_calculation": ["The learned potential PET-OMat, finite-difference Hessian to precondition DFT's relaxation, 2 runs (2 atoms): 1 s each on 4 vCPUs (Intel Xeon).", "VASP, revTPSS relaxation in a fixed cell for the elastic constants, 2 runs (2 atoms, 19×19×19 k-mesh, 1 step): 8.0 to 11 min each on 16 vCPUs (Intel Xeon).", "Together these used 5.2 vCPU-hours."]}}